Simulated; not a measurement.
{"formula": "Cs3NaPu2Br9", "space_group": "P-3m1", "property": "plasma frequency and Fermi velocity", "method": {"name": "r²SCAN+U (U = 1 eV on Pu)", "program": "The DFT code and BoltzTraP2 26.3.1", "known_error": "In our tests on 28 metals, its plasma frequencies missed the measured ones by 13% in the median and were mostly too high, most of all in the magnets Fe and FeSn, at 1.7 and 2.6 times the measured."}, "notes": ["BoltzTraP2 interpolated the bands from 262 irreducible k-points. The sums over the Fermi surface are at 300 K, without spin–orbit coupling, averaged over magnetic domains. The plasma frequency is Drude's, unscreened. All electrons are taken to have one mean free path λ, which isn't calculated. Correlations that make electrons heavier are left out.", "In reality an actinide's 5f bands are much changed by spin–orbit coupling and by correlation, which are left out, so these figures are only a rough guide wherever those bands reach the Fermi level.", "These figures depend on the U, and this method can leave a real Mott insulator metallic.", "These are the figures of the magnetic order that is given, and can change much with that order.", "The remaining notes are on the crystal's structure and ground state.", "In our tests, r²SCAN+U put plutonium's dihalides, Pu₂Cl₅ and Pu₂Br₅ 40 to 110 meV per atom below mixtures of the metal and the trihalide. That is doubtful, since a study of the phase diagram of Pu and PuCl₃ found no lower chloride (Los Alamos report LADC-5728).", "The ground state's moments on plutonium are the spins alone, without the orbital moments that spin–orbit coupling brings. The real moments on plutonium, and their order, may be quite different, and in many such metals they vanish.", "r²SCAN+U can choose the wrong magnetic order, or give one to a crystal that really has none."], "caution": "Some of these results are doubtful; see the notes after them.", "values": {"plasma_frequency_eV": 0.27, "rms_fermi_velocity_1e5_m_per_s": 0.52, "resistivity_times_mean_free_path_1e-16_ohm_m2": 367, "lowest_plasma_frequency_eV": 0.1, "highest_plasma_frequency_eV": 0.33, "resistivity_times_mean_free_path_along_best_axis_1e-16_ohm_m2": 260, "resistivity_times_mean_free_path_along_worst_axis_1e-16_ohm_m2": null, "spin_polarisation_of_current_percent": 100}, "structure": {"cell": {"a": 8.216, "c": 10.096}, "sites": [["Cs", "1a", 0, 0, 0], ["Cs", "2d", "1/3", "2/3", 0.3496], ["Na", "1b", 0, 0, 0.5], ["Pu", "2d", "1/3", "2/3", 0.8233], ["Br", "3e", 0.5, 0, 0], ["Br", "6i", 0.1643, 0.8357, 0.6675]], "relaxed_in": "r²SCAN+U (U = 1 eV on Pu)", "starting_structure": "a calculated one from the Alexandria database"}, "ground_state": {"method": "r²SCAN+U", "program": "dft", "energy_above_hull_meV_per_atom": 0, "magnetic_order": "ferromagnetic", "kind_of_order_is_decided_in_this_method": false}, "notes_on_the_results": {"notes": ["The plasma frequency is 0.33 eV in the ab plane and 0.10 along c, with a root mean square of 0.27.", "The resistivity times λ is 260 × 10⁻¹⁶ Ω m² in the ab plane and 2100 along c, with a harmonic mean of 367. A product of over 999 isn't given as a value, since it is only rough, and the k-mesh's noise can make it far too low.", "The mean plasma frequency is 0.27 eV for the majority spin and 0.00 eV for the minority spin, which add in squares. In these sums the two spins have 0.41 and 0.00 states per eV and atom. With one relaxation time, the current's spin polarisation is 100%, in favour of the majority spin.", "A plasma frequency under 0.2 eV may be mostly the k-mesh's noise.", "The remaining notes are on the crystal's structure and ground state.", "The lowest calculated mixture of competing phases rests on the fitted energy of Pu, with which that metal's compounds can be off by 1 eV for each of its atoms. Alloys and other metal-rich compounds of Pu are left out in r²SCAN+U, and one of them might lower the mixture.", "The magnetic order is undecided, since the lowest states are too close to rank with confidence.", "An order of the f orbitals strains the crystal by up to 0.4% and shifts atoms by up to 0.03 Å, which is averaged out in the structure that is given.", "The ground state's Fermi level lies about 0.1 eV above a gap of about 0.9 eV, with 1 electron between them for every 15 atoms, and about 0.1 eV below a gap of about 0.6 eV, with 1 hole between them for every 15 atoms.", "The crystal comes out as a metal with its U, which suits insulators: a U favours moments, and an order of charges or orbitals that would open a gap can be missed."]}, "run_times": {"this_property": ["r²SCAN+U single point with band energies, 5 runs (15 atoms, 144 k-points, spin-polarised): from 1.9 min (bands at 46 k-points) to 3.4 min (bands at 320 k-points) on 16 vCPUs (AMD EPYC), summing to 14 min.", "BoltzTraP2, band interpolation and Boltzmann transport, 3 runs (15 atoms, 2 bands): from 2 s (46 irreducible k-points) to 2 s (262 irreducible k-points) on 4 vCPUs (Intel Xeon), summing to 6 s.", "Together these used 3.7 vCPU-hours."]}}